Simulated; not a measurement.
{"formula": "Ca6GaN5", "space_group": "P6_3/mcm", "property": "point defect", "of": {"defect": "N vacancy", "site": ["N", "4d", "1/3", "2/3", 0]}, "method": {"name": "r²SCAN supercell at one k-point, searched from several starting structures in PBEsol, corrected for its size, and set against HSE06's band edges", "program": "VASP 6.6.1, with our DFT code for the band edges and the permittivity, and pydefect 0.10.1 for the correction", "known_error": "Seven anion vacancies' levels were 0.6 eV from measured ones on average; formation energies were 0.5 eV off for Schottky and Frenkel pairs, nearly all in halides, and a like calculation of neutral oxygen vacancies was 0.8 eV off."}, "caution": "Some of these results are doubtful; see the notes after them.", "values": {"host_band_gap_eV": 1.63, "stable_charges": [2, 1, 0], "further_charges_may_be_stable": true, "transition_levels": [{"charges": "+2/+1", "above_valence_band_eV": 1.22, "below_conduction_band_eV": 0.41}, {"charges": "+1/0", "above_valence_band_eV": 1.6, "below_conduction_band_eV": 0.03, "kind": "shallow donor"}], "formation_energy_with_fermi_level_at_valence_band_top_eV": {"+2": -1.86, "+1": -0.63, "0": 0.97}, "formation_energy_with_fermi_level_in_mid_gap_eV": -0.23, "growth_for_these_energies": {"favours_the_defect": "most", "chemical_potentials_from_elements_at_0_K_eV": {"N": -1.5}, "in_equilibrium_with": ["solid Ca₂N from the Materials Project", "solid Ca₅Ga₂N₄ from the Materials Project"]}, "opposite_growth": {"chemical_potentials_from_elements_at_0_K_eV": {"N": -1.03}, "in_equilibrium_with": ["N₂ gas at 1000 K and 1 bar"], "adds_to_formation_energy_eV": 0.47}, "unpaired_electrons": {"+2": 1, "+1": 0}, "capture_of_a_carrier": {"charge_before": 1, "captures": "hole", "zero_phonon_line_eV": 1.22, "relaxation_energy_eV": 0.32, "mean_phonon_energy_meV": 48, "huang_rhys_factor": 6.6, "classical_barrier_to_nonradiative_capture_eV": 0.65, "emission_peak_if_radiative_eV": 0.91, "emission_width_at_300_K_eV": 0.34}}, "structure": {"cell": {"a": 6.287, "c": 12.131}, "sites": [["Ca", "12k", 0.4099, 0, 0.1228], ["Ga", "2a", 0, 0, 0.25], ["N", "4d", "1/3", "2/3", 0], ["N", "6g", 0.7036, 0, 0.25]], "relaxed_in": "r²SCAN", "starting_structure": "a calculated one from the Materials Project"}, "ground_state": {"method": "r²SCAN", "program": "our DFT code", "energy_above_hull_meV_per_atom": 0, "magnetic_order": "none"}, "notes_on_the_results": {"notes": ["Charges from +3 to +1 were calculated, in a supercell of 72 atoms whose images lie 10.9 Å apart. There, at one mean-value k-point, away from Γ, VASP relaxed six defect structures with PBEsol, and then, with r²SCAN, the best at each charge that the defect held. A relaxation stops, often at its first step in the second functional, once it is predicted to gain under 4 meV more in the first or 8 meV in the second, and that gain is counted. One that runs out of steps may have up to 50 meV left. The size correction (after Kumagai and Oba) uses a static permittivity of 13.4 to 14.7 by axis. Of two sites it is on the one that is lowest at a charge of +3, by 0.81 eV in PBEsol. Its other charges were started only there, and on another site its levels may differ.", "Aligned by the mean electrostatic potential, HSE06's valence-band top lies 0.47 eV below r²SCAN's, and its conduction-band bottom 0.10 eV above r²SCAN's, whose gap is 1.06 eV with the supercell's settings. Unless it is said below, a deep level stays put while those edges move, so its depth changes by that edge's shift.", "The level (+1/0) is shallow: no supercell had that charge, and a hydrogen-like model with a calculated band mass of 0.39 free-electron masses binds it by roughly 0.026 eV. It isn't clear whether one of its orbitals shifts with a band edge from r²SCAN to HSE06, which leaves its level (+3/+2) unsettled.", "At a charge of +3, its 6 nearest Ca (at first 2.42 Å away) move about 0.25 Å outwards. At a charge of +2, with one unpaired electron, its 6 nearest Ca (at first 2.42 Å away) move about 0.2 Å outwards. At a charge of +1, its 6 nearest Ca (at first 2.42 Å away) move about 0.15 Å outwards.", "At a charge of +1 the defect can capture a hole from the valence-band top, which frees 1.22 eV. The atoms then move, by 0.9 amu^½ Å in mass-weighted distance, and give 0.32 eV to phonons, so the emission peaks at 0.91 eV. Of that relaxation, 0.19 eV is the correction for the cell's size, mostly for the ions' polarisation beyond it. The motion and its forces are only those within the cell. By the forces that set off that motion, the phonons' mean energy is 48 meV, and so the Huang–Rhys factor is 6.6. That makes the band 0.29 eV wide at half its height in the cold, and 0.34 eV at 300 K. The two states' parabolas cross 0.65 eV up, which is the classical barrier to capture without light. Any error in HSE06's gap passes into these energies. Stiff modes rule the phonons' mean energy, so the Huang–Rhys factor is a lower bound. The hole is taken from its band's edge, though by this method it first traps itself in this crystal, by 0.24 eV, which would lower the zero-phonon line by as much. In our tests in GaN, this method's emission peaks were 0.15 to 0.9 eV too low.", "No run was made at a charge of 0, so a deeper state there isn't ruled out. No run was made at a negative charge, since the search stops where PBEsol shows no level of the defect's own for more electrons, so such a state isn't ruled out. No search was made for a distortion that traps its electron on the host's atoms, and one so light is taken to stay free.", "The energy at a charge of +3 turns on whether one of its orbitals shifts with a band edge from r²SCAN to HSE06, so neither that nor its levels are settled. A separate search, for the crystal's doping limits, found this defect lower, with a formation energy at the valence-band top of −1.24 eV at a charge of +1, though perhaps on another site. So a stable charge or a level may be missing or wrong here. Whether a charge more positive than +2 is stable isn't known, since that turns on an energy that this method can't give.", "These numbers aren't settled, and are only for information. With the Fermi level at the valence-band top, the formation energy came out at −2.03 eV at a charge of +3. Counted from the valence-band top, the runs put the level (+3/+2) at 0.18 eV.", "N₂ is taken as no richer than at 1000 K and 1 bar, and all else is at 0 K. With the Fermi level less than 0.93 eV above the valence-band top its energy is below zero, so it would form until it had pushed the Fermi level back.", "The remaining notes are on the crystal's structure and ground state.", "At its size, the gap in r²SCAN is typically 20 to 40% too narrow, by our tests, and can be under half the real one."]}, "run_times": {"this_property": ["Our DFT code, r²SCAN single point (24 atoms, 32 k-points): 11 s on 4 vCPUs (AMD EPYC).", "Our DFT code, HSE06 single point with band energies (24 atoms, 75 k-points, bands at 1 k-point): 2.5 min on 16 vCPUs (AMD EPYC).", "Our DFT code, r²SCAN single point with band energies (24 atoms, 75 k-points, bands at 4 k-points): 15 s on 4 vCPUs (AMD EPYC).", "Our DFT code, r²SCAN DFPT Γ-point phonons, permittivity and Born charges with their ground state (24 atoms, 75 k-points, further k-points of its own for the field's response): 82 s on 16 vCPUs (AMD EPYC).", "pydefect, finite-size charge corrections, 11 runs: 2 to 3 s each on 4 vCPUs, summing to 25 s.", "Its runs, timed or not, include those on the perfect crystal, and any on an element, but not those behind its hull of competing phases."]}}